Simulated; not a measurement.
{"formula": "Ag2CdSiSe2S2", "space_group": "C2", "property": "point defect", "of": {"defect": "Al on Si's site"}, "method": {"name": "r²SCAN supercell at one k-point, searched from several starting structures in PBEsol, corrected for its size, and set against HSE06's band edges", "program": "VASP 6.6.1, with our DFT code for the band edges and the permittivity, and pydefect 0.10.1 for the correction", "known_error": "Twenty-four acceptors' levels were 0.26 eV from measured ones on average, and mostly too deep; formation energies were 0.5 eV off for Schottky and Frenkel pairs, nearly all in halides, and a like calculation of neutral oxygen vacancies was 0.8 eV off."}, "notes": ["Charges from +3 to −1 were calculated, in a supercell of 48 atoms whose images lie 10.8 Å apart. There, at one mean-value k-point, away from Γ, VASP relaxed 14 defect structures with PBEsol, and then, with r²SCAN, the best at each charge that the defect held. A relaxation stops, often at its first step in the second functional, once it is predicted to gain under 4 meV more in the first or 8 meV in the second, and that gain is counted. One that runs out of steps may have up to 50 meV left. The size correction (after Kumagai and Oba) uses a static permittivity of 8.7 to 10.2 by axis.", "Only the nearest neighbours are listed, so longer bonds may be left out.", "The remaining notes are on the crystal's structure and ground state.", "r²SCAN puts Cu's and Ag's filled d levels too high, so such a compound's gap is typically 0.6 to 1.1 eV too narrow, and can close."], "caution": "Some of these results are doubtful; see the notes after them.", "structure": {"cell": {"a": 13.061, "b": 5.675, "c": 5.685, "beta": 115.06}, "sites": [["Ag", "4c", 0.2498, 0, 0.2875], ["Cd", "2a", 0, 0.5184, 0], ["Si", "2b", 0, 0.0255, 0.5], ["Se", "4c", 0.1207, 0.7959, 0.8344], ["S", "4c", 0.1065, 0.2337, 0.3819]], "relaxed_in": "r²SCAN", "starting_structure": "a calculated one from the Open Quantum Materials Database"}, "values": {"host_band_gap_eV": 1.72, "stable_charges": [0, -1], "transition_levels": [{"charges": "0/-1", "above_valence_band_eV": 0.15, "below_conduction_band_eV": 1.57, "kind": "shallow acceptor"}], "formation_energy_with_fermi_level_at_valence_band_top_eV": {"0": 0.99, "-1": 1.14}, "formation_energy_with_fermi_level_in_mid_gap_eV": 0.28, "growth_for_these_energies": {"favours_the_defect": "most", "chemical_potentials_from_elements_at_0_K_eV": {"Al": -3.04, "Si": -1.88}, "in_equilibrium_with": ["the phases into which the crystal would decompose, in its place", "solid CdSe from the Materials Project", "solid SiS₂ from the Materials Project", "solid Ag₈SiSe₆ from Alexandria", "solid Ag₂CdSiS₄ (structure by analogy)", "solid AgSe₂ (structure by analogy)", "solid AgAlS₂ from the Materials Project"]}}, "ground_state": {"method": "r²SCAN", "program": "our DFT code", "energy_above_hull_meV_per_atom": 33, "magnetic_order": "none"}, "notes_on_the_results": {"notes": ["Aligned by the mean electrostatic potential, HSE06's valence-band top lies 0.44 eV below r²SCAN's, and its conduction-band bottom 0.20 eV above r²SCAN's, whose gap is 1.08 eV with the supercell's settings. Unless it is said below, a deep level stays put while those edges move, so its depth changes by that edge's shift.", "The level (0/−1) is shallow: no deeper state of its hole was found by a search that began in PBEsol, and a hydrogen-like model with a calculated band mass of 1 free-electron masses binds it by roughly 0.15 eV.", "At a charge of −1, it has 2 S at 2.24 Å and 2 Se at 2.39 Å, where Si had 2 S at 2.14 Å and 2 Se at 2.29 Å.", "These energies put the crystal 33 meV per atom above its competing phases of other formulas, so it is taken as level with them, which narrows the chemical potentials' range or fixes them.", "With the Fermi level at the valence-band top, the formation energy is 2.60 eV at a charge of +3, 1.81 eV at +2 and 1.28 eV at +1. By these runs those charges are never stable, and in a larger cell the defect may not keep them.", "With the Fermi level less than 0.58 eV below the conduction-band bottom its energy is below zero, so it would form until it had pushed the Fermi level back."]}, "run_times": {"this_property": ["Our DFT code, r²SCAN single point (8 atoms, 48 k-points): 9 s on 4 vCPUs (Intel Xeon 6975P-C).", "Our DFT code, HSE06 single point with band energies (8 atoms, 75 k-points, bands at 2 k-points): 75 s on 16 vCPUs (AMD EPYC).", "Our DFT code, r²SCAN single point with band energies (8 atoms, 5×5×5 k-mesh, bands at 4 k-points): 21 s on 4 vCPUs (AMD EPYC).", "Our DFT code, r²SCAN DFPT Γ-point phonons, permittivity and Born charges with their ground state (8 atoms, 128 k-points, further k-points of its own for the field's response): 4.7 min on 16 vCPUs (Intel Xeon).", "pydefect, finite-size charge corrections, 17 runs: 2 to 3 s each on 4 vCPUs (AMD EPYC), summing to 49 s.", "Its runs, timed or not, include those on the perfect crystal, and any on an element, but not those behind its hull of competing phases."]}}